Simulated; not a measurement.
{"title": "SbH₃(g) → SbH₂* + H*, at neighbouring atoms of two dimers in one row (bare Si and bare Si) on Si(001)-2×1", "sort": "dissociative adsorption", "process": "epitaxy on Si from the vapour, or its doping, pretreatment or contamination", "equation": "SbH₃(g) → SbH₂* + H*", "surface": "Si(001)-2×1: rows of dimers, eight to a cell. It is clean. The site is neighbouring atoms of two dimers in one row (Si and Si), which are bare. In the equation, * marks a group on the surface.", "molecules": ["stibine"], "series": [{"series": "dissociative adsorption, as the reaction changes (crystal: Si; face: (001)-2×1; cover of the other sites: none; at neighbouring atoms of two dimers in one row (bare Si and bare Si))", "what_changes": "the reaction", "here": "SbH₃(g) → SbH₂* + H*"}, {"series": "dissociative adsorption, as the site changes (reaction: SbH₃(g) → SbH₂* + H*; crystal: Si; face: (001)-2×1; cover of the other sites: none)", "what_changes": "the site", "here": "at neighbouring atoms of two dimers in one row (bare Si and bare Si)"}, {"series": "dissociative adsorption, as the crystal changes (reaction: SbH₃(g) → SbH₂* + H*; face: (001)-2×1; cover of the other sites: none; site: neighbouring atoms of two dimers in one row)", "what_changes": "the crystal", "here": "Si, at neighbouring atoms of two dimers in one row (bare Si and bare Si)"}, {"series": "dissociative adsorption, as the cover of the other sites changes (reaction: SbH₃(g) → SbH₂* + H*; crystal: Si; face: (001)-2×1; at neighbouring atoms of two dimers in one row (bare Si and bare Si))", "what_changes": "the cover of the other sites", "here": "none"}, {"series": "dissociative adsorption, as the site's atoms change (reaction: SbH₃(g) → SbH₂* + H*; crystal: Si; face: (001)-2×1; cover of the other sites: none; site: neighbouring atoms of two dimers in one row)", "what_changes": "the site's atoms", "here": "at neighbouring atoms of two dimers in one row (bare Si and bare Si)"}], "method": {"slab": "The slab has 7 atomic layers, and was built at the bulk's r²SCAN+rVV10 lattice constants. Its lowest two layers are held, as is the underside's ending of H. The top's reconstruction and cover were chosen, and weren't tested against others. For this record DFT relaxed all but the 64 held atoms of the slab's 144 (Si₁₁₂H₃₂), in a periodic cell of 15.37 by 15.37 Å at 90° (2.36 nm²) that is 27.5 Å high.", "dft": "Plane-wave PAW DFT in our DFT code, with a cutoff of 510 eV (around which the plane waves fade out), the single k-point (0.25, 0.25), Gaussian smearing of 0.02 eV and a dipole correction. Each gas is one molecule in a box, at the same cutoff. Structures were converged on r²SCAN+rVV10's own forces, to 0.03 eV/Å unless a doubt says otherwise, by our optimiser, in which a learned potential only chooses the next point. Each energy is then a single point with a search for lower electronic states, magnetic ones included. The values in HSE06-D3(BJ), rev-vdW-DF2 and RPBE are such single points on r²SCAN+rVV10's structures, and not those methods' own minima or saddles. RPBE has no dispersion term, so can put a state that dispersion binds, as it does a large adsorbed molecule, far too high.", "search": "Paths were searched with the potential PET-MAD (PET-MAD-S 1.6, learned from r²SCAN without spin), with D3(BJ) added. From 2 choices of reacting atoms it relaxed 80 poses with the bonds half made, tried to climb from 12 of them to saddles, and drove the bonds from 26 other starts, and found 2 paths, repeats included. One of the lowest paths was then tried in DFT. Each saddle has a negative curvature in DFT, and was followed down on both sides. A lower path, or another reaction altogether, may exist. Any barrier between the gas and the path's start wasn't searched for in DFT.", "zero_point_terms": "They are harmonic, from the vibrations of 11 atoms at and around the reacting bonds, with all the others held. Each is for r²SCAN+rVV10's own states, and needn't suit a method whose value is between others.", "warnings": "The optimiser's points go through the program's interface for dynamics, which can warn of a trajectory's energy whenever the search jumps to an unrelated structure. A real change of electronic state at a given structure shows against its single point, and is then listed as a doubt."}, "known_errors": ["This sort of step missed our check against measurements. Against 3 measured activation energies of hydrides' and HCl's sticking on Si(001) and Ge(001), with zero-point terms added and the lowest of our mechanisms for each, r²SCAN+rVV10 was off by 0.33 eV on average (98% of their mean size), and too low in each. On the same structures the error was 0.26 eV (77%) in HSE06-D3(BJ), 0.21 eV (62%) in rev-vdW-DF2, 0.19 eV (57%) in RPBE. An apparent activation energy of sticking is only a rough measure of the saddle's energy from the gas.", "In 94 random steps of this kind, a second search with two to four times the tries found a path more than 0.1 eV lower, or one with no barrier, in 6, where barriers averaged 1.0 eV. Six slower ones hadn't ended, and neither search can find a mechanism that wasn't among its routes.", "On our structures, mostly of non-metals, VASP's single points repeated 133 of r²SCAN+rVV10's barriers to 0.008 eV on average (1% of their mean size), and 159 reaction energies to 0.012 eV (1%). A finer k-mesh moved such values by under 0.01 eV on average (under 1%), and by 0.17 eV at most.", "Energies are electronic ones, extrapolated to no smearing, with no zero-point, thermal or entropy terms and no spin–orbit coupling. They hold for this slab and coverage, and the slab's size wasn't varied for this case."], "doubts": ["Some of these results are doubtful; see the notes after them."], "reacting_bonds": {"site_and_mechanism": "SbH₂ goes to a surface Si atom and H to the other", "bonds_to_form": ["Sb145–Si15", "H146–Si11"], "bonds_to_break": ["Sb145–H146"]}, "outcome": "One saddle was found on the path.", "values": [{"quantity": "barrier", "definition": "The energy of the saddle less that of the adsorbed complex. The path itself starts 0.30 eV above the latter, and no barrier between those two was calculated.", "eV": {"r²SCAN+rVV10": 0.39, "HSE06-D3(BJ)": 0.53, "rev-vdW-DF2": 0.29, "RPBE": 0.29}, "agreement": "The slab's 3 methods with dispersion span 0.24 eV, or 62% of r²SCAN+rVV10's value.", "zero_point_term_to_add_eV": {"r²SCAN+rVV10": -0.07}}, {"quantity": "saddle's energy from the gas", "definition": "The energy of the saddle less that of the reactants apart. It's negative where the saddle lies below the gas's level.", "eV": {"r²SCAN+rVV10": -0.58, "HSE06-D3(BJ)": -0.69, "rev-vdW-DF2": -0.53, "RPBE": -0.07}, "agreement": "The slab's 3 methods with dispersion agree on the sign, and span 0.16 eV, or 28% of r²SCAN+rVV10's value. RPBE, without dispersion, has the same sign as r²SCAN+rVV10.", "zero_point_term_to_add_eV": {"r²SCAN+rVV10": -0.02}}, {"quantity": "reverse barrier", "definition": "The energy of the saddle less that of the path's end.", "eV": {"r²SCAN+rVV10": 1.95, "HSE06-D3(BJ)": 1.92, "rev-vdW-DF2": 1.58, "RPBE": 1.6}, "agreement": "The slab's 3 methods with dispersion span 0.37 eV, or 19% of r²SCAN+rVV10's value.", "zero_point_term_to_add_eV": {"r²SCAN+rVV10": -0.1}}, {"quantity": "adsorption energy", "definition": "The energy of the adsorbed complex less that of the reactants apart. It's negative where the gas binds, before it reacts. Only places near the reacting sites were searched.", "eV": {"r²SCAN+rVV10": -0.97, "HSE06-D3(BJ)": -1.22, "rev-vdW-DF2": -0.82, "RPBE": -0.36}, "agreement": "The slab's 3 methods with dispersion agree on the sign, and span 0.40 eV, or 41% of r²SCAN+rVV10's value. RPBE, without dispersion, has the same sign as r²SCAN+rVV10.", "zero_point_term_to_add_eV": {"r²SCAN+rVV10": 0.05}}, {"quantity": "reaction energy", "definition": "The energy of the path's end less that of the reactants apart. It's negative where the step releases energy. The product is the minimum in which this path ends, relaxed again from a start with unpaired spins, and may not be the lowest.", "eV": {"r²SCAN+rVV10": -2.53, "HSE06-D3(BJ)": -2.61, "rev-vdW-DF2": -2.11, "RPBE": -1.67}, "agreement": "The slab's 3 methods with dispersion agree on the sign, and span 0.50 eV, or 20% of r²SCAN+rVV10's value. RPBE, without dispersion, has the same sign as r²SCAN+rVV10.", "zero_point_term_to_add_eV": {"r²SCAN+rVV10": 0.08}}], "rate_constants": {"about": "log₁₀ of rates in s⁻¹ over one saddle at one site, by harmonic transition-state theory. Each takes its method's energies, and r²SCAN+rVV10's quantum vibrations of the atoms that the zero-point terms cover, with those under 50 cm⁻¹ raised to that. The spread is that of the methods with dispersion. It isn't the whole error, since tunnelling, other paths, anharmonic motion and the other atoms' entropy are left out. None is given where a barrier is too low for the theory, or from a molecule that the method binds by under 3kT. They haven't been checked against measurements, and aren't rates of growth or etching.", "tables": [{"of": "From the gas over the saddle. It's for a free site and an ideal gas at 1 Torr, and holds while adsorbed molecules mostly desorb again. None is given where they would mostly fill the site.", "rates": [{"celsius": 800, "log10_per_second": {"r²SCAN+rVV10": null, "HSE06-D3(BJ)": null, "rev-vdW-DF2": 4.3, "RPBE": 2.1}}, {"celsius": 1000, "log10_per_second": {"r²SCAN+rVV10": 4.2, "HSE06-D3(BJ)": null, "rev-vdW-DF2": 4.0, "RPBE": 2.2}}]}, {"of": "From the adsorbed complex over the saddle. The molecule can desorb instead, so this doesn't rank gases by how readily they react.", "rates": [{"celsius": 400, "log10_per_second": {"r²SCAN+rVV10": 9.7, "HSE06-D3(BJ)": 8.6, "rev-vdW-DF2": 10.4, "RPBE": 10.4}, "spread_in_decades": 1.8}, {"celsius": 600, "log10_per_second": {"r²SCAN+rVV10": 10.2, "HSE06-D3(BJ)": 9.4, "rev-vdW-DF2": 10.8, "RPBE": 10.8}, "spread_in_decades": 1.4}, {"celsius": 800, "log10_per_second": {"r²SCAN+rVV10": 10.6, "HSE06-D3(BJ)": 9.9, "rev-vdW-DF2": 11.0, "RPBE": 11.0}, "spread_in_decades": 1.1}, {"celsius": 1000, "log10_per_second": {"r²SCAN+rVV10": 10.8, "HSE06-D3(BJ)": 10.3, "rev-vdW-DF2": 11.2, "RPBE": null}, "spread_in_decades": 0.9}]}, {"of": "Backwards from the path's end over the saddle.", "rates": [{"celsius": 400, "log10_per_second": {"r²SCAN+rVV10": -1.3, "HSE06-D3(BJ)": -1.0, "rev-vdW-DF2": 1.5, "RPBE": 1.3}, "spread_in_decades": 2.8}, {"celsius": 600, "log10_per_second": {"r²SCAN+rVV10": 1.9, "HSE06-D3(BJ)": 2.1, "rev-vdW-DF2": 4.1, "RPBE": 3.9}, "spread_in_decades": 2.2}, {"celsius": 800, "log10_per_second": {"r²SCAN+rVV10": 3.9, "HSE06-D3(BJ)": 4.1, "rev-vdW-DF2": 5.7, "RPBE": 5.6}, "spread_in_decades": 1.8}, {"celsius": 1000, "log10_per_second": {"r²SCAN+rVV10": 5.3, "HSE06-D3(BJ)": 5.5, "rev-vdW-DF2": 6.8, "RPBE": 6.7}, "spread_in_decades": 1.5}]}]}, "notes": ["A separate search over sites and conformers found no product of this equation alone that lies more than 0.05 eV below this path's.", "In the potential, 2 of the 2 paths that were found reached the product with no saddle.", "HSE06-D3(BJ)'s values are less sure, since the program warned of the surface before the step, the saddle, the path's end and the adsorbed complex (dispersion reference change)."], "states": {"about": "All of these are r²SCAN+rVV10's, unless a key names another method. An atom's number is its place in the cell, and a bonded neighbour is any atom within about 1.3 times the sum of the covalent radii, which at a saddle can be a mere contact. Energies count from the surface before the step, with any arriving gas far away. An imaginary wavenumber is from DFT's curvature along a direction that the optimiser's model gave, so its size is a lower limit. Stiff vibrations are the harmonic ones above 1300 cm⁻¹, of the atoms around the reacting bonds alone. Bader's charges are left out where their basins were doubtful, and on a slab with covalent bonds between like atoms, where their signs can mislead. Löwdin's are on another scale, and are too positive by the electrons that their orbitals miss, as their mean shows. Atoms' moments are Hirshfeld's. A slab's gap and edges are those of the whole thin slab at its k-points, surface states and underside included, so they aren't the material's own. Those points omit Γ, so they can overstate even the slab's gap, and serve only to compare states. Where a molecule has no bound empty level, its LUMO is a state of its box. The dipole is the whole cell's, and is positive where its positive end is on top.", "in_order": [{"state": "the surface before the step", "is": "a minimum", "bonded_neighbours_Å": {"Si11": "Si12 2.34, Si23 2.39, Si27 2.39", "Si15": "Si27 2.33, Si31 2.33, Si16 2.34"}, "loewdin_charges_e": {"Si11": -0.12, "Si15": 0.24, "mean of all atoms": 0.04}, "gap_eV": {"r²SCAN+rVV10": 0.58, "HSE06-D3(BJ)": 0.96}, "band_edges_from_the_vacuum_eV": {"r²SCAN+rVV10": {"highest_filled": -5.34, "lowest_empty": -4.76}, "HSE06-D3(BJ)": {"highest_filled": -5.51, "lowest_empty": -4.55}}, "dipole_e_Å": -0.33}, {"state": "the arriving gas", "is": "a molecule of SbH₃", "lengths_Å": {"Sb145–H146": 1.71}, "stiff_vibrations_per_cm": [1952, 1958, 1958], "bonded_neighbours_Å": {"Sb145": "H148 1.71, H147 1.71, H146 1.71", "H146": "Sb145 1.71"}, "loewdin_charges_e": {"Sb145": 0.31, "H146": -0.06, "mean of all atoms": 0.04}, "homo_lumo_gap_eV": {"r²SCAN+rVV10": 6.06, "HSE06-D3(BJ)": 6.45}}, {"state": "the adsorbed complex", "is": "a minimum off the path, the lowest that was found with the gas whole, which may lie at another site", "energy_eV": -0.97, "lengths_Å": {"Sb145–H146": 1.69, "Sb145–Si12": 2.61, "H147–Si9": 2.72}, "stiff_vibrations_per_cm": [1781, 2016, 2028], "bonded_neighbours_Å": {"Si9": "Si10 2.35, Si21 2.39, Si25 2.39", "Si12": "Si24 2.36, Si28 2.36, Si11 2.43, Sb145 2.61", "Sb145": "H146 1.69, H148 1.69, H147 1.71, Si12 2.61", "H146": "Sb145 1.69", "H147": "Sb145 1.71"}, "loewdin_charges_e": {"Si9": -0.18, "Si12": 0.06, "Sb145": 0.71, "H146": -0.01, "H147": -0.03, "mean of all atoms": 0.04}, "gap_eV": {"r²SCAN+rVV10": 0.6, "HSE06-D3(BJ)": 0.98}, "dipole_e_Å": 0.17, "other_bonds_since_the_reactants": "Si12–Sb145 formed"}, {"state": "the path's start", "is": "a minimum", "energy_eV": -0.66, "lengths_Å": {"Sb145–Si15": 3.17, "H146–Si11": 3.35, "Sb145–H146": 1.71}, "other_bonds_since_the_reactants": "Si15–H147 formed"}, {"state": "the saddle", "is": "a saddle", "energy_eV": -0.58, "lengths_Å": {"Sb145–Si15": 3.03, "H146–Si11": 1.95, "Sb145–H146": 1.9}, "angles_deg": {"H146–Sb145–Si15": 74, "Sb145–H146–Si11": 162}, "imaginary_wavenumber_per_cm": 216, "stiff_vibrations_per_cm": [1386, 1905], "bonded_neighbours_Å": {"Si11": "Si12 2.35, Si27 2.36, Si23 2.39", "Si15": "H147 1.71, Si27 2.35, Si31 2.38, Si16 2.42, Sb145 3.03", "Sb145": "H148 1.72, H147 1.84, H146 1.90, Si15 3.03", "H146": "Sb145 1.90"}, "loewdin_charges_e": {"Si11": -0.1, "Si15": 0.17, "Sb145": 0.42, "H146": -0.04, "mean of all atoms": 0.04}, "gap_eV": {"r²SCAN+rVV10": 0.6, "HSE06-D3(BJ)": 0.97}, "dipole_e_Å": 0.02, "other_bonds_since_the_reactants": "Si15–H147 formed"}, {"state": "the path's end", "is": "a minimum", "energy_eV": -2.53, "lengths_Å": {"Sb145–Si15": 2.59, "H146–Si11": 1.49, "Sb145–H146": 3.89}, "stiff_vibrations_per_cm": [1858, 1912, 2162], "bonded_neighbours_Å": {"Si11": "H146 1.49, Si23 2.36, Si27 2.36, Si12 2.39", "Si15": "Si27 2.36, Si31 2.36, Si16 2.40, Sb145 2.59", "Sb145": "H147 1.72, H148 1.72, Si15 2.59", "H146": "Si11 1.49"}, "loewdin_charges_e": {"Si11": 0.17, "Si15": 0.03, "Sb145": 0.25, "H146": -0.04, "mean of all atoms": 0.04}, "moments_muB": {"cell": 0.0, "Si12": 0.56, "Si16": -0.55}, "gap_eV": {"r²SCAN+rVV10": 0.58, "HSE06-D3(BJ)": 0.94}, "dipole_e_Å": -0.15}]}, "structures": {"about": "Positions in Å of the reacting groups and the atoms that hold them, with the vacuum along +z. The slab is periodic in its plane, so two bonded atoms may be printed a cell apart. The minima and saddles are r²SCAN+rVV10's.", "the path's start": "Si11 8.32 7.69 15.24; Si12 10.54 7.70 14.53; Si15 8.56 11.53 14.70; Si16 10.90 11.54 15.28; Si23 7.79 5.87 13.80; Si27 7.80 9.51 13.79; Si31 7.81 13.55 13.76; Sb145 8.52 11.65 17.87; H146 8.79 9.98 17.65; H147 7.76 11.69 16.19; H148 6.89 11.33 18.36", "the saddle": "Si11 8.33 7.76 15.17; Si12 10.58 7.72 14.52; Si15 8.57 11.51 14.77; Si16 10.92 11.53 15.32; Si23 7.77 5.86 13.82; Si27 7.80 9.54 13.72; Si31 7.81 13.53 13.79; Sb145 7.86 10.66 17.59; H146 8.16 9.04 16.63; H147 7.80 11.91 16.24; H148 6.19 10.42 17.25", "the path's end": "Si11 8.42 7.69 14.99; Si12 10.81 7.66 14.92; Si15 8.35 11.54 14.99; Si16 10.75 11.52 14.94; Si23 7.78 5.79 13.75; Si27 7.79 9.61 13.77; Si31 7.80 13.51 13.80; Sb145 7.42 11.39 17.40; H146 7.88 7.67 16.38; H147 7.47 13.10 17.55; H148 5.82 11.46 16.77"}, "notes_on_the_results": {"doubts": ["A further relaxation, which began with an unpaired electron on each lone dangling bond, lowered the path's end by 0.18 eV in r²SCAN+rVV10, and the values use that form. The way to it wasn't calculated, and any other state with two such bonds may be too high by about as much."]}, "run_times": ["relaxations with the learned potential PET-MAD and D3(BJ) (144 atoms): 34 s on 8 vCPUs (AMD EPYC).", "r²SCAN+rVV10 relaxation in our DFT code, with the learned potential PET-MAD choosing the steps, 14 runs (144 to 150 atoms): 44 to 357 s each on 16 vCPUs (AMD EPYC, Intel Xeon).", "r²SCAN+rVV10 single point in our DFT code, with a search for lower electronic states, 15 runs (144 to 148 atoms): 110 to 931 s each on 16 vCPUs (AMD EPYC, AMD EPYC 9755, Intel Xeon).", "search for the step's paths with the learned potential PET-MAD and D3(BJ) (148 atoms): 5,176 s on 16 vCPUs (Intel Xeon).", "r²SCAN+rVV10 relaxation of a molecule in our DFT code, with the learned potential PET-MAD choosing the steps (4 atoms): 17 s on 8 vCPUs (AMD EPYC).", "r²SCAN+rVV10 single point of a molecule in our DFT code, with a search for lower electronic states (4 atoms): 16 s on 8 vCPUs (AMD EPYC).", "r²SCAN+rVV10 search for saddles and their ends in our DFT code, with the learned potential PET-MAD choosing the steps (148 atoms): 1,075 s on 16 vCPUs (AMD EPYC).", "search for the lowest product with the learned potential PET-MAD and D3(BJ) (148 atoms): 488 s on 16 vCPUs (AMD EPYC).", "rev-vdW-DF2 single point of a molecule in our DFT code, with a search for lower electronic states (4 atoms): 13 s on 8 vCPUs (AMD EPYC).", "RPBE single point of a molecule in our DFT code, with a search for lower electronic states (4 atoms): 8 s on 8 vCPUs (AMD EPYC).", "HSE06-D3(BJ) single point of a molecule in our DFT code, with a search for lower electronic states (4 atoms): 15 s on 8 vCPUs (AMD EPYC).", "rev-vdW-DF2 single point in our DFT code, with a search for lower electronic states (144 atoms): 59 s on 16 vCPUs (AMD EPYC).", "RPBE single point in our DFT code, with a search for lower electronic states (144 atoms): 51 s on 16 vCPUs (AMD EPYC).", "HSE06-D3(BJ) single point in our DFT code, with a search for lower electronic states (144 atoms): 22 s on one H200.", "rev-vdW-DF2 single points on 3 structures in our DFT code, with a search for lower electronic states (148 atoms): 528 s on 16 vCPUs (Intel Xeon).", "RPBE single points on 3 structures in our DFT code, with a search for lower electronic states (148 atoms): 329 s on 16 vCPUs (Intel Xeon).", "HSE06-D3(BJ) single points on 3 structures in our DFT code, with a search for lower electronic states (148 atoms): 64 s on one H100.", "r²SCAN+rVV10 force constants by finite differences in our DFT code, 4 runs (144 to 148 atoms): 400 to 4,993 s each on 16 vCPUs (AMD EPYC, Intel Xeon).", "r²SCAN+rVV10 force constants by finite differences in our DFT code (4 atoms): 52 s on 8 vCPUs (AMD EPYC)."]}